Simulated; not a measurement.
{"formula": "MgHf4SnC2", "space_group": "P-6m2", "property": "Bader charges", "method": {"name": "r²SCAN, with Bader's analysis of the density", "program": "our DFT code", "known_error": "In our tests on over 100 crystals, our DFT code's and VASP's mean charges of an element differed by 0.01 e in the median, and by about 0.3 e at most, in perchlorates, where our DFT code's match a calculation with all the electrons."}, "notes": ["Sites are numbered by element in the order of the structure's list, and are given only where an element's atoms differ by 0.05 e or more.", "A Bader charge is not an oxidation state: in a salt it's usually smaller, and in an alloy it also counts how the atoms share the space.", "Our own script averages the atoms' charges, and gives any maximum of the density on a bond between two like atoms of a non-metal or metalloid to those atoms.", "Electrons between the atoms, as in an electride, count as an atom's unless the density has a maximum there.", "The values leave out spin–orbit coupling."], "structure": {"cell": {"a": 3.31, "c": 14.999}, "sites": [["Mg", "1a", 0, 0, 0], ["Hf", "2g", 0, 0, 0.3399], ["Hf", "2h", "1/3", "2/3", 0.1766], ["Sn", "1d", "1/3", "2/3", 0.5], ["C", "2i", "2/3", "1/3", 0.2584]], "relaxed_in": "r²SCAN", "starting_structure": "a calculated one from the Open Quantum Materials Database"}, "values": {"mean_charges_e": {"Mg": 1.14, "Hf": 1.11, "Sn": -0.97, "C": -2.3}, "charges_of_unlike_sites_e": {"Hf1": 1.63, "Hf2": 0.59}, "mean_basin_volumes_Å3": {"Mg": 10.9, "Hf": 18.9, "Sn": 27.3, "C": 14.2}}, "ground_state": {"method": "r²SCAN", "program": "our DFT code", "energy_above_hull_meV_per_atom": 39, "magnetic_order": "none"}, "run_times": {"this_property": ["Our DFT code, r²SCAN single point with Bader charges (8 atoms, 900 k-points): 37 s on 4 vCPUs (AMD EPYC)."]}}